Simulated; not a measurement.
{"formula": "RbSb(AsO4)2", "space_group": "R-3", "property": "spin–orbit splittings at the band edges", "method": {"name": "r²SCAN with spin–orbit coupling", "program": "dft", "known_error": "In our tests on 11 semiconductors with no atom heavier than tellurium, r²SCAN's split-off energies were typically 5% under the measured ones (in Carrier and Wei, arXiv:cond-mat/0403409), while its gaps are usually too narrow, and its spin splittings have had only one test against measurement (Sakano et al., arXiv:1205.3005)."}, "notes": ["The bands, and so the gap, were made self-consistent with spin–orbit coupling, with no atom moved.", "The crystal has an inversion, which with time reversal keeps every level twofold, so no band's spins are split.", "Coordinates of k are in the reciprocal axes of the conventional cell.", "The remaining notes are on the crystal's structure and ground state.", "The gap in r²SCAN is typically 20 to 30% too narrow, by our tests."], "structure": {"cell": {"a": 4.949, "c": 27.119}, "sites": [["Rb", "3a", 0, 0, 0], ["Sb", "3b", 0, 0, 0.5], ["As", "6c", 0, 0, 0.2329], ["O", "6c", 0, 0, 0.2929], ["O", "18f", 0.0007, 0.3584, 0.1236]], "relaxed_in": "r²SCAN", "starting_structure": "a calculated one from the Alexandria database"}, "values": {"r²SCAN_gap_without_the_coupling_eV": 3.29, "r²SCAN_gap_with_the_coupling_eV": 3.28, "valence_top_at": "zone-boundary point k = (0, 0, 1.5)", "conduction_bottom_at": "Γ", "valence_spin_splitting_meV": 0, "valence_spin_splitting_coefficient_α_eV_Å": 0, "conduction_spin_splitting_meV": 0, "conduction_spin_splitting_coefficient_α_eV_Å": 0}, "ground_state": {"method": "r²SCAN", "program": "dft", "energy_above_hull_meV_per_atom": 0, "magnetic_order": "none"}, "notes_on_the_results": {"notes": ["Without the coupling, neither edge is a threefold level that lies clear of the other bands, so no split-off energy is given."]}, "run_times": {"this_property": ["r²SCAN+SOC single point with band energies (12 atoms, 50 k-points, with a search for the band edges over many further k-points): 17 s on 16 vCPUs (Intel Xeon)."]}}